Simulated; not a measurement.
{"formula": "RbSmO2", "space_group": "R-3m", "property": "point defect", "of": {"defect": "Eu on Sm's site"}, "method": {"name": "r²SCAN supercell at one k-point, searched from several starting structures in PBEsol, relaxed in VASP, given its energies by single points in our DFT code, corrected for its size, and set against HSE06's band edges", "program": "VASP 6.6.1 for the supercells' structures, with our DFT code for their energies, our DFT code for the band edges and the permittivity, and pydefect 0.10.1 for the correction", "known_error": "Levels of a 4f shell weren't checked against measurement, but in r²SCAN Eu's lay 1.1 and 2.9 eV nearer the valence band, in two crystals, than an empirical model of spectra puts them; formation energies were 0.5 eV off for Schottky and Frenkel pairs, nearly all in halides, and a like calculation of neutral oxygen vacancies was 0.8 eV off. All those tests but the oxygen vacancies' had VASP's energies for the supercells, and not our DFT code's. The cells weren't relaxed again in our DFT code, which would usually change the energies only slightly. A capture's relaxation and emission peak are more sensitive to that."}, "notes": ["Charges from +2 to −2 were calculated, in a supercell of 48 atoms whose images lie 9.9 Å apart. There, at one mean-value k-point, away from Γ, VASP relaxed 16 defect structures with PBEsol, and then, with r²SCAN, the best at each charge that the defect held. A relaxation stops, often at its first step in the second functional, once it is predicted to gain under 4 meV more in the first or 8 meV in the second, and that gain is counted. One that runs out of steps may have up to 50 meV left. The size correction (after Kumagai and Oba) uses a static permittivity of 10.3 to 19.0 by axis.", "Aligned by the mean electrostatic potential, HSE06's valence-band top lies 0.72 eV below r²SCAN's, and its conduction-band bottom 0.28 eV above r²SCAN's, whose gap is 3.93 eV with the supercell's settings. The 4f electrons of Sm are held in the core, so any band edge, level or trapping that they would bring is left out. Unless it is said below, a deep level stays put while those edges move, so its depth changes by that edge's shift.", "Where Eu has a partly filled d or f shell, its levels are less sure, since r²SCAN misplaces such a shell. Spin–orbit coupling is left out, though it is strong in the f shell of Eu.", "The remaining notes are on the crystal's structure and ground state.", "Sm is calculated as trivalent, with its 4f electrons held in the core, so their moment and levels are left out. Its PAW file is pslibrary's, regenerated with an added f projector that was set by agreement with VASP.", "Sm's empty 4f level may really lie below the conduction band, and narrow the gap.", "The gap in r²SCAN is usually too narrow, unless a real 4f level lies inside it."], "caution": "Some of these results are doubtful; see the notes after them.", "structure": {"cell": {"a": 3.582, "c": 19.619}, "sites": [["Rb", "3a", 0, 0, 0], ["Sm", "3b", 0, 0, 0.5], ["O", "6c", 0, 0, 0.2267]], "relaxed_in": "r²SCAN", "starting_structure": "a measured one from the Crystallography Open Database"}, "values": {"host_band_gap_eV": 4.93, "stable_charges": null, "transition_levels": [{"charges": "+2/+1", "above_valence_band_eV": null, "below_conduction_band_eV": null}, {"charges": "+1/0", "above_valence_band_eV": null, "below_conduction_band_eV": null}, {"charges": "0/-1", "above_valence_band_eV": 3.67, "below_conduction_band_eV": 1.26}], "formation_energy_with_fermi_level_at_valence_band_top_eV": {"+2": null, "+1": -1.11, "0": 0.01, "-1": 3.68}, "formation_energy_with_fermi_level_in_mid_gap_eV": 0.01, "growth_for_these_energies": {"favours_the_defect": "most", "chemical_potentials_from_elements_at_0_K_eV": {"Eu": -2.33, "Sm": -3.74}, "in_equilibrium_with": ["solid RbEuO₂ from the Materials Project"]}, "unpaired_electrons_outside_4f_shells": {"+2": null, "+1": 5, "0": 6, "-1": 7}, "capture_of_a_carrier": {"charge_before": -1, "captures": "hole", "zero_phonon_line_eV": 3.67, "relaxation_energy_eV": 0.92, "mean_phonon_energy_meV": 50, "huang_rhys_factor": 18.3, "classical_barrier_to_nonradiative_capture_eV": 2.06, "emission_peak_if_radiative_eV": 2.75, "emission_width_at_300_K_eV": 0.58}}, "ground_state": {"method": "r²SCAN", "program": "our DFT code", "energy_above_hull_meV_per_atom": 0, "magnetic_order_without_4f_moments": "none"}, "notes_on_the_results": {"notes": ["The formation energies and levels are from single points in our DFT code with r²SCAN, at the same k-point, on the structures that VASP relaxed: the perfect cell's and the defect's at charges of +2, +1, 0 and −1. The elements' energies are our DFT code's too, as the chemical potentials are. The structures, the spins, the orbitals that decide which states count and the relaxation that follows a capture are VASP's. So are r²SCAN's own gap and band edges above, and the energy by which the perfect crystal traps a carrier, which therefore compares only roughly with the energies here. Any other structure's energy is VASP's, plus the two codes' difference at the nearest of those charges. Our DFT code holds the 4f electrons of Sm in the core too, with an f projector that was set by agreement with VASP.", "At a charge of 0, with six unpaired electrons and 96% of the atoms' spin on one Eu, it has 6 O at 2.37 Å, where Sm had 6 O at 2.38 Å. At a charge of −1, with seven unpaired electrons and 96% of the atoms' spin on one Eu, it has 6 O at 2.48 Å, where Sm had 6 O at 2.38 Å. At a charge of +1, with five unpaired electrons and 86% of the atoms' spin on one Eu, it has 6 O at 2.28 to 2.32 Å, where Sm had 6 O at 2.38 Å. At a charge of +2, with four unpaired electrons and 76% of the atoms' spin on one Eu, it has 6 O at 2.26 Å, where Sm had 6 O at 2.38 Å.", "At a charge of −1 the defect can capture a hole from the valence-band top, which frees 3.67 eV. The atoms then move, by 1.5 amu^½ Å in mass-weighted distance, and give 0.92 eV to phonons, so the emission peaks at 2.75 eV. Of that relaxation, 0.42 eV is the correction for the cell's size, mostly for the ions' polarisation beyond it. The motion and its forces are only those within the cell. By the forces that set off that motion, the phonons' mean energy is 50 meV, and so the Huang–Rhys factor is 18. That makes the band 0.50 eV wide at half its height in the cold, and 0.58 eV at 300 K. The two states' parabolas cross 2.1 eV up, which is the classical barrier to capture without light. Any error in HSE06's gap passes into these energies. Stiff modes rule the phonons' mean energy, so the Huang–Rhys factor is a lower bound. This isn't the light of a transition within Eu's own d or f shells, which wasn't calculated. The hole is taken from its band's edge, though by this method it first traps itself in this crystal, by 0.49 eV, which would lower the zero-phonon line by as much. In our tests in GaN, this method's emission peaks were 0.15 to 0.9 eV too low.", "O₂ is taken as no richer than at 1000 K and 1 bar, and all else is at 0 K. With the Fermi level near enough to the valence-band top, or less than 1.25 eV below the conduction-band bottom, its energy is below zero, so it would form until it had pushed the Fermi level back.", "By this method, the last hole at a charge of +2 is bound hardly more deeply, if at all, than one that traps itself in the perfect crystal, which gains 0.49 eV with its self-interaction avoided. So it may belong or pass to the host, and that charge may not be stable. Each charge's spin was set by Hund's rule. An electron that might trap itself beside it wasn't sought. Only the nearest neighbours are listed, so longer bonds may be left out. HSE06 often makes so wide a gap too narrow, by a few tenths of an eV or, in the widest, by over 2 eV, so levels may lie further from one edge or both than is given, and one just inside the true gap may be missed. The edges' error also passes into the formation energies of charged states, and of those with a shallow or localised carrier.", "Another form of this crystal is 1 meV per atom lower, so this one may be unstable to a distortion that this supercell can't hold.", "With two or more holes, this defect may have a lower structure than the search found, since the atoms around it can then bond or move in more ways than were tried. So the values that this is likeliest to change aren't given, and the others are for the structures that were found."]}, "run_times": {"this_property": ["Our DFT code, r²SCAN single point (4 atoms, 196 k-points): 5 s on 4 vCPUs (Intel Xeon).", "Our DFT code, HSE06 single point with band energies (4 atoms, 81 k-points, bands at 3 k-points): 22 s on 16 vCPUs (Intel Xeon).", "Our DFT code, r²SCAN single point with band energies (4 atoms, 256 k-points, bands at 4 k-points): 4 s on 4 vCPUs (Intel Xeon).", "Our DFT code, r²SCAN DFPT Γ-point phonons, permittivity and Born charges with their ground state (4 atoms, 196 k-points, 256-point k-mesh for the field's response in a reduced basis, 672-point k-mesh for the sum of the electric susceptibility): 3.6 min on 4 vCPUs (Intel Xeon).", "pydefect, finite-size charge corrections, 18 runs: 2 to 3 s each on 4 vCPUs, summing to 38 s.", "Our DFT code, r²SCAN single point, 5 runs (48 atoms, 1 k-point): from 12 s to 26 s (spin-polarised, charged cell) on 16 vCPUs (Intel Xeon), summing to 1.8 min.", "Its runs, timed or not, include those on the perfect crystal, and any on an element, but not those behind its hull of competing phases."]}}